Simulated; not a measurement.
{"step": "cyclo[CH(SiH2)CHCHCHCH]* → cyclo[CH(SiH)CHCHCHCH]* + H*", "face": "TaSi₂(10-12)", "about": "Part of a network of reactions for the thermal atomic layer deposition of TaSi2 on itself. The slab was cut from the crystal at rev-vdW-DF2's lattice (a = 4.800, c = 6.586 Å), and is 7.6 Å thick, with its lowest 52% of atoms held and Si outermost. In rev-vdW-DF2 it had the lowest surface energy of 24 endings of 6 low-index faces that aren't polar, each in its smallest cell, at chemical potentials midway between those of the film's equilibria with its two neighbouring solids. In rev-vdW-DF2's tests of this slab with Cl, CO and an adatom, a finer k-mesh than the energies' moved an energy of adsorption by up to 0.009 eV (0.6%), a wider cell (where the site was the same) by 0.01 eV (0.7%), and more held layers by 0.06 eV (3.8%), where the percentages are of those energies' mean size.", "method": "Plane-wave PAW DFT in our DFT code. rev-vdW-DF2 made the structures and vibrations, from starts that learned potentials proposed, and r²SCAN+rVV10, optB88-vdW and RPBE are single points on those structures. optB88-vdW is close kin to rev-vdW-DF2, so their agreement shows little, and RPBE has no dispersion, so it binds large fragments too weakly. A star marks what is adsorbed. Each fragment is alone in its cell on a clean face, where a film that grows is crowded and rough. Energies are electronic, with no zero-point energy unless they say so. The slab is Ta27Si60, with its lowest 45 atoms held, in a cell of 1.53 nm² by 25 Å, with a dipole correction. Its k-mesh is 2×2 shifted for structures and 3×3 shifted for energies, which are extrapolated from a Gaussian smearing of 0.2 eV. Each energy had a search for lower electronic states. rev-vdW-DF2's also tested for a magnet, and the other methods have spin only where it found one. Wavenumbers are with the slab held still, so by the reduced mass the stretch of a bond to one of its atoms is too low, by up to about half where that atom is much the lighter. Reactants and products are each at their lowest found, and apart, from runs that aren't among those timed here. Atoms count as bonded within 1.22 times the sum of their covalent radii plus 0.1 Å, and hollows of different stacking aren't told apart.", "search": "The learned potential PET-MAD began 18 scans and 40 guesses with the bonds half made, and refined the lowest, which it also tried at 24 other places. Another learned potential climbed from 32 copies of the lowest tops. DFT tried 3 of the lowest paths, and a lower one may exist. Moves between sites and conformers are taken to be faster than the step. One calculator jumped between all these structures, which is the likely cause of any warning on its trajectory's energy.", "known_errors": ["Against 15 barriers of small molecules on Ru, Rh, Ir and NiAl, derived from measurements (three are those of functionals that match molecular beams, one of them RPBE), the mean absolute error was 0.41 eV (46% of the mean size) in rev-vdW-DF2, 0.50 (55%) in r²SCAN+rVV10, 0.35 (39%) in optB88-vdW and 0.16 (18%) in RPBE. On average rev-vdW-DF2 put the 7 from the gas 0.56 eV (77%) too low, the 5 splittings on the surface 0.29 eV (31%) too low and the 3 recombinations 0.28 eV (22%) too high. In rev-vdW-DF2, 29 differences between them of over 0.2 eV (0.87 on average) were 58% off, and 86% had the right sign. So rev-vdW-DF2 missed our pass mark (0.2 eV and 25%, with differences under 50% off and 85% right in sign). RPBE met it. Trends between faces are barely tested. No measured case had a halogen, a precursor or a large ligand, or was on Mo or a silicide.", "A random 162 steps were searched again on PET-MAD alone, about three times as hard and from another seed. In rev-vdW-DF2 its top was over 0.1 eV lower (about 14% of a typical barrier) in 24, and that much higher in 11. Only 10 of the lower ones were converged saddles that lead to the products, and those were at most 0.5 eV lower.", "As a test of the program alone, VASP made r²SCAN+rVV10 single points on the same structures for 1099 steps of smaller fragments without spin. Its barriers differed from our DFT code's by a mean 0.004 eV (0.6% of their mean size), and by at most 0.03."], "outcome": "The top is a saddle that was converged on DFT's forces, with a negative curvature along its mode. DFT relaxations from its two sides gave the structures before and after it. Those could stop at 0.05 eV/Å, so either may be a shelf and no true minimum.", "top_above_the_reactants_eV": {"rev-vdW-DF2": 0.79, "r²SCAN+rVV10": 0.79, "optB88-vdW": 0.87, "RPBE": 0.83, "range": "0.08 eV, 10% of their mean size (0.08 eV without RPBE)"}, "reaction_energy_eV": {"rev-vdW-DF2": 0.06, "r²SCAN+rVV10": 0.1, "optB88-vdW": 0.13, "RPBE": -0.04, "range": "0.17 eV, of values near zero (0.07 eV without RPBE)", "signs": "differ, but only by RPBE's"}, "rates": {"about": "By transition-state theory, at kT/h over the highest in free energy of the top and the two sides, with no tunnelling, diffusion or count of equivalent paths. Where two fragments meet, a constant is per site, and is to be multiplied by both coverages. The adsorbate's atoms vibrate harmonically on a rigid slab, with imaginary modes and those under 50 cm⁻¹ raised to that, which understates the entropy of what is loosely bound.", "°C": [200, 300, 400], "forward": {"rev-vdW-DF2_zero_point_change_to_the_top_eV": -0.09, "rev-vdW-DF2_prefactor_over_the_top_at_300_°C_per_s": "1.3e+13", "log10_rate_constant_per_s": {"rev-vdW-DF2": [5.6, 6.9, 7.9], "r²SCAN+rVV10": [5.6, 6.9, 7.9], "optB88-vdW": [4.7, 6.2, 7.3], "RPBE": [5.1, 6.6, 7.6], "range": [0.9, 0.7, 0.6], "range_without_RPBE": [0.9, 0.7, 0.6]}}, "backward": {"rev-vdW-DF2_zero_point_change_to_the_top_eV": -0.03, "rev-vdW-DF2_prefactor_over_the_top_at_300_°C_per_s": "9.7e+12", "log10_rate_constant_per_s": {"rev-vdW-DF2": [5.4, 6.8, 7.7], "r²SCAN+rVV10": [5.9, 7.2, 8.1], "optB88-vdW": [5.3, 6.7, 7.7], "RPBE": [3.9, 5.5, 6.7], "range": [2.0, 1.7, 1.4], "range_without_RPBE": [0.6, 0.5, 0.4]}}}, "in_rev-vdW-DF2": {"apart": {"cyclo[CH(SiH2)CHCHCHCH]*": "Si to 1 Si and 2 Ta; H to 1 Ta; C to 1 Si (×2); C to 1 Ta", "H*": "H to 1 Si and 1 Ta", "cyclo[CH(SiH)CHCHCHCH]*": "Si to 2 Si and 2 Ta; H to 1 Ta; C to 1 Si (×2)"}, "along_the_path": {"before": {"eV_against_the_top_on_the_structures_mesh": -0.05, "parting_Si1–H3_Å": 1.74, "bonded": "Si to 1 Si and 2 Ta; H to 1 Ta (×2); C to 1 Si (×2)"}, "top": {"eV_against_the_top_on_the_structures_mesh": 0.0, "parting_Si1–H3_Å": 2.09, "bonded": "Si to 1 Si and 2 Ta; H to 1 Ta (×2); C to 1 Si (×2)"}, "after": {"eV_against_the_top_on_the_structures_mesh": -0.29, "parting_Si1–H3_Å": 2.78, "bonded": "Si to 2 Si and 2 Ta; H to 1 Ta; H to 1 Si and 1 Ta; C to 1 Si (×2)"}}, "at_the_top": {"bonds_to_the_slab_Å": {"Si1–Si(s)": [2.4], "Si1–Ta(s)": [2.54, 2.64], "H2–Ta(s)": [1.89], "H3–Ta(s)": [1.87], "C6–Si(s)": [1.96], "C12–Si(s)": [1.93]}, "own_bonds_Å": {"Si1–H2": 1.65, "Si1–C4": 1.96, "C4–C6": 1.55, "C6–C8": 1.51, "C8–C10": 1.36, "C4–C12": 1.55, "C10–C12": 1.5}, "bader_charge_e": -1.71, "bader_charges_e": {"Si1": 0.95, "C4": -0.56, "C6": -0.56, "C8": -0.12, "C10": -0.12, "C12": -0.58}, "work_function_eV": {"clean": 4.94, "with_it": 4.32}, "d_band_centre_of_the_bonded_atoms_when_clean_eV": 0.62, "largest_move_of_a_slab_atom_Å": 0.22, "wavenumbers_cm-1": "520i 126 136 183 212 243 307 355 381 461 482 570 598 648 719 731 753 855 868 903 951 982 996 1011 1073 1089 1140 1221 1223 1293 1337 1455 1505 1509 2940 2976 2979 3102 3119", "structure_Å": "Si1 0.00 0.00 0.98; H2 0.76 -1.46 1.05; H3 -0.63 1.94 0.53; C4 -1.52 -0.67 2.03; H5 -1.41 -0.44 3.10; C6 -1.68 -2.19 1.81; H7 -1.16 -2.81 2.56; C8 -3.17 -2.40 1.73; H9 -3.65 -3.37 1.85; C10 -3.81 -1.21 1.53; H11 -4.89 -1.08 1.44; C12 -2.84 -0.07 1.48; H13 -3.17 0.84 2.01; Ta(s) -0.33 1.28 -1.19; Ta(s) 1.06 -1.64 -0.81; Si(s) 2.10 0.82 0.15; Si(s) -1.25 -2.86 0.02; Si(s) -2.67 0.35 -0.40"}}, "run_times": ["a search for a fragment's poses with the learned potential PET-MAD (100 atoms): 1,432 s on 16 vCPUs (Intel Xeon).", "a search for a step's saddles with the learned potential PET-MAD (100 atoms): 969 s on 16 vCPUs (Intel Xeon).", "rev-vdW-DF2 search for a saddle and its ends in our DFT code, with the learned potential PET-MAD choosing the steps, 2 runs (100 atoms): 577 to 2,269 s each on 16 vCPUs (Intel Xeon).", "rev-vdW-DF2 relaxation of a slab in our DFT code (87 atoms): 36 s on 16 vCPUs (AMD EPYC).", "rev-vdW-DF2 single point on a slab in our DFT code, with a search for lower electronic states, 3 runs (87 to 100 atoms): 24 to 489 s each on 16 vCPUs (AMD EPYC, Intel Xeon).", "r²SCAN+rVV10 single point on a slab in our DFT code, with a search for lower electronic states, 2 runs (87 to 100 atoms): 135 to 285 s each on 16 vCPUs (AMD EPYC).", "optB88-vdW single point on a slab in our DFT code, with a search for lower electronic states, 2 runs (87 to 100 atoms): 43 to 113 s each on 16 vCPUs (AMD EPYC, Intel Xeon).", "RPBE single point on a slab in our DFT code, with a search for lower electronic states, 2 runs (87 to 100 atoms): 48 to 189 s each on 16 vCPUs (AMD EPYC, Intel Xeon).", "searches for saddles and their ends with a learned potential, and not DFT (100 atoms): 27 s on one shared H100.", "rev-vdW-DF2 force constants of an adsorbate by finite differences in our DFT code, 3 runs (100 atoms): 1,021 to 1,216 s each on 16 vCPUs (Intel Xeon)."]}